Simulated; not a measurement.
{"formula": "LaY14Sc", "space_group": "P4/mmm", "property": "a calculation that gave no result", "of": {"calculation": "the spins' linear response", "settings": {"transition": "Curie", "functional": "r2SCAN"}}, "method": {"name": "the spins' linear response, for the crystal as relaxed in r²SCAN", "program": "dft"}, "notes": ["The remaining notes are on the crystal's structure and ground state.", "r²SCAN can give a metal moments that are too large, or that the real one lacks, and can choose the wrong order."], "structure": {"cell": {"a": 7.24, "c": 10.154}, "sites": [["La", "1a", 0, 0, 0], ["Y", "1b", 0, 0, 0.5], ["Y", "1d", 0.5, 0.5, 0.5], ["Y", "2e", 0, 0.5, 0.5], ["Y", "2f", 0, 0.5, 0], ["Y", "8r", 0.2536, 0.2536, 0.2477], ["Sc", "1c", 0.5, 0.5, 0]], "relaxed_in": "r²SCAN", "starting_structure": "a calculated one from the Alexandria database"}, "ground_state": {"method": "r²SCAN", "program": "dft", "energy_above_hull_meV_per_atom": 84, "magnetic_order": "ferrimagnetic"}, "notes_on_the_results": {"notes": ["The calculation in r²SCAN gave no ordering temperature. The response couldn't be completed, as happens where a moment dies on the finer mesh or the state is unstable, so there are no values."]}, "run_times": {"this_calculation": ["r²SCAN single point (16 atoms, 36 k-points, spin-polarised, light settings): 41 s on 4 vCPUs (AMD EPYC).", "r²SCAN single point with exchange couplings, stopped by an error (16 atoms, 245 k-points, spin-polarised): 7.6 min on 16 vCPUs (AMD EPYC).", "Together these used 2.1 vCPU-hours."]}}